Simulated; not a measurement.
{"formula": "Sr2YFe2AlO7", "space_group": "Ima2", "property": "a calculation that gave no result", "of": {"calculation": "a search for hops in a learned potential", "settings": {"ion": "O", "by": "interstitial"}}, "method": {"name": "a search for hops in a learned potential, for the crystal as relaxed in r²SCAN+U (U = 2.5 eV on Fe)", "program": "UPET 0.3.1, and the DFT code"}, "notes": ["The remaining notes are on the crystal's structure and ground state.", "In our tests on oxides, the gap in r²SCAN with a U missed measured ones by 0.5 eV on average, and was about as often too wide as too narrow.", "r²SCAN+U can choose the wrong magnetic order, or give one to a crystal that really has none."], "caution": "The crystal's structure or ground state is in some doubt; see the notes after the results.", "structure": {"cell": {"a": 21.856, "b": 5.763, "c": 5.529}, "sites": [["Sr", "8c", 0.1558, 0.0207, 0], ["Y", "4a", 0, 0, 0.0243], ["Fe", "8c", 0.0812, 0.5049, 1.0072], ["Al", "4b", 0.25, 0.5719, 0.0086], ["O", "4b", 0.25, 0.6803, 0.3119], ["O", "8c", 0.063, 0.2017, 0.7775], ["O", "8c", 0.0724, 0.7037, 0.7208], ["O", "8c", 0.1806, 0.0693, 0.4604]], "relaxed_in": "r²SCAN+U (U = 2.5 eV on Fe)", "starting_structure": "a calculated one from the Materials Project"}, "ground_state": {"method": "r²SCAN+U", "program": "dft", "energy_above_hull_meV_per_atom": 62, "magnetic_order": "antiferromagnetic"}, "notes_on_the_results": {"notes": ["No barrier is given for interstitial O, since the search in the learned potential failed to reach the saddle of a hop that may decide the barrier. So DFT had no sound path to calculate. The search ran in the learned potential PET-OMat, in a supercell of 104 atoms that repeats every 8.0 Å, with the crystal's lattice held. The interstitial and its saddles were then relaxed again in a cell of 312 atoms (11.5 Å), whose energies are given. The potential has no notion of charge. The interstitial can rest in several forms. Form A is at (0.25, 0.21, 0.32), with 1 Al at 1.84 Å, 4 Sr at 2.58 to 2.63 Å and 6 O at 2.57 to 2.95 Å. Form B, which is as low, is a pair of O atoms 2.55 Å apart that share one O4 site. Form C, which is 0.83 eV higher, is at (0.00, 0.03, 0.48), with 2 Fe at 1.88 to 2.00 Å, 3 Y at 2.42 to 2.55 Å and 8 O at 2.58 to 2.81 Å. Form D, which is 0.65 eV higher, is spread out, with 3 O atoms off their sites in place of 2, whose sites span 2.88 Å. Energies are counted from the interstitial's lowest form. The interstitial's lowest hops are one from form A to form B, in which 3 atoms move, but not in step, by 3.05, 2.52 and 1.85 Å, with its saddle at 0.57 eV (0.93 in the smaller cell); one from form A to form B, in which 3 atoms move, but not in step, by 2.93, 2.71 and 1.85 Å, at 0.58 eV (0.79 in the smaller cell); one from form A to form B, in which 3 atoms move, but not in step, by 3.60, 2.53 and 1.85 Å, at 0.68 eV (1.10 in the smaller cell); one from form B to form B, in which 4 atoms move, but not in step, by 3.35, 2.82, 1.85 and 0.76 Å, at 0.72 eV; one from form A to form B, in which 3 atoms move, but not in step, by 3.35, 2.80 and 1.85 Å, at 0.72 eV. Of 80 candidate hops, 20 were followed to a saddle. The search dropped 3 of the 80 beforehand, for lying over about 5 eV halfway or for sliding to another resting place. As the potential relaxes them, without DFT, the hops that it followed to a saddle cross the crystal along c at 0.58 eV, which is at best an upper limit. That figure doesn't count as a value. Halfway along, and roughly relaxed by the potential in the smaller cell, one hop whose saddle wasn't reached lies at 0.46 eV. The search broke down there, so that is no result. Its band had its highest image at 0.89 eV when given up, which is no result either. Every barrier, place, length and energy here, but the perfect crystal's, comes from structures that the learned potential relaxed and DFT didn't. Fixed settings of the search for hops, unless a run says otherwise: BFGS relaxes the defect's forms to 0.015 eV/Å or for 150 steps, whichever comes first. Each hop is first relaxed halfway along, in up to 5 of the roomiest ways past the atoms in between. Only hops that may bear on a barrier, and a few more, get a band, by one of those ways. Another way gets one only if its middle lies below that band's top, so a lower way can be missed. A band starts with 5 to 9 images between its ends, and has springs of 1 eV/Å² and the improved tangent. FIRE moves it to 0.3 eV/Å or for 25 steps, and then, with its top image climbing and looser limits for the others, to 0.04 eV/Å or for 80 steps. A band that passes a resting place is split there. A top image that hasn't settled is then moved on its own, by BFGS. A hop is given up if its ends relax to other places, if over 0.12 eV/Å is left on its top image, or if an atom jumps over 2.2 Å between images. In a larger cell BFGS relaxes each form and saddle to 0.01 eV/Å or for 110 steps, with a saddle kept from moving along its unstable mode, or along its band if none is found. It counts as lost there if its fastest atom's distance to one of its 4 nearest neighbours changes by over 0.3 Å. Any band still running 120 minutes into the search is stopped, and so is any relaxation at 180 minutes. Fixed settings of the denser bands in PET-OMat: up to 12 hops that still have no saddle, and may decide the easiest path or the barrier that was asked for, get such bands from two starts, and keep the lower. Those have 7 to 35 images between their ends, whatever number the run has set, and springs of 5 eV/Å². FIRE moves them whole for up to 250 steps, and only then do their top images climb, by BFGS. They are given up 220 minutes into the search, and in this potential the search's other two limits on time are 180 minutes longer than usual. Within one search, any second potential only recalculates the energies, with no atom moved, and its figures aren't given here.", "The remaining notes are on the crystal's structure and ground state.", "The lowest calculated mixture of competing phases rests on the fitted energy of Fe, with which that metal's compounds are usually off by 0.1 eV for each of its atoms, and seldom by over 0.3. Alloys and other metal-rich compounds of Fe are left out in r²SCAN+U, and one of them might lower the mixture."]}, "run_times": {"this_calculation": ["The learned potential PET-OMat, relaxations and nudged elastic bands for an interstitial's hops, then single points of the smaller cell in MACE-MPA-0 (105 atoms, at least 20 paths, minima and saddles relaxed again with 313 atoms): 4.5 h on 16 vCPUs (AMD EPYC)."]}}